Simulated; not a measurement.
{"formula": "NiMoO4", "space_group": "C2/m", "property": "Raman spectrum", "method": {"name": "harmonic modes at Γ, from force constants by displacements in r²SCAN+U, and Raman tensors by perturbation theory in PBEsol, with Placzek's formula for a powder's areas at 532 nm and 300 K, off resonance", "program": "The DFT code, with our own scripts for the modes, their symmetries and their areas", "known_error": "In our tests on 11 magnets with a gap, ten of them with a U, half of 62 measured Raman lines were met within 1.2%, and nine in ten within 3.8%."}, "notes": ["Strongest means of largest area. Widths aren't calculated, and a narrow line may stand taller.", "At third order the DFT code takes a magnet only in a GGA without a U, whose gap is usually far too narrow, and the response may then be several times too large. So the lines' areas, the permittivity and any longitudinal frequency are unsettled, and nothing that rests on them counts as a value.", "Only a few kinds of bond are examined in naming a mode's motion, so it may also stretch others.", "Scattering by magnons is left out.", "The remaining notes are on the crystal's structure and ground state.", "In our tests on oxides of divalent Mn or Ni, the gap in r²SCAN with a U was mostly too narrow, by up to 1.8 eV.", "r²SCAN+U can choose the wrong magnetic order, or give one to a crystal that really has none."], "caution": "Some of these results are doubtful; see the notes after them.", "values": {"lines_allowed_by_symmetry": 36, "strongest_line_cm-1": null, "strongest_line_percent_of_area": null, "strongest_line_efficiency_1e-9_per_cm_per_sr": null, "total_efficiency_1e-9_per_cm_per_sr": null, "lines": [{"frequency_cm-1": 95, "symmetry": "Bg", "area_percent_of_strongest": null, "kinetic_energy_and_motion": "Mo 51%, Ni 33%, O 16%; shifts MoO₄ groups"}, {"frequency_cm-1": 112, "symmetry": "Bg", "area_percent_of_strongest": null, "kinetic_energy_and_motion": "Mo 47%, O 27%, Ni 26%"}, {"frequency_cm-1": 139, "symmetry": "Bg", "area_percent_of_strongest": null, "kinetic_energy_and_motion": "O 72%, Ni 16%; turns MoO₄ groups"}, {"frequency_cm-1": 144, "symmetry": "Ag", "area_percent_of_strongest": null, "kinetic_energy_and_motion": "Mo 58%, Ni 22%, O 20%; shifts MoO₄ groups"}, {"frequency_cm-1": 146, "symmetry": "Bg", "area_percent_of_strongest": null, "kinetic_energy_and_motion": "O 66%, Mo 22%"}, {"frequency_cm-1": 156, "symmetry": "Ag", "area_percent_of_strongest": null, "kinetic_energy_and_motion": "Mo 46%, Ni 40%; shifts MoO₄ groups"}, {"frequency_cm-1": 160, "symmetry": "Bg", "area_percent_of_strongest": null, "kinetic_energy_and_motion": "O 73%, Mo 22%"}, {"frequency_cm-1": 169, "symmetry": "Ag", "area_percent_of_strongest": null, "kinetic_energy_and_motion": "Mo 41%, Ni 40%, O 19%"}, {"frequency_cm-1": 179, "symmetry": "Bg", "area_percent_of_strongest": null, "kinetic_energy_and_motion": "O 54%, Ni 42%"}, {"frequency_cm-1": 193, "symmetry": "Ag", "area_percent_of_strongest": null, "kinetic_energy_and_motion": "O 81%, Ni 16%; turns MoO₄ groups"}, {"frequency_cm-1": 229, "symmetry": "Bg", "area_percent_of_strongest": null, "kinetic_energy_and_motion": "O 95%; turns MoO₄ groups"}, {"frequency_cm-1": 233, "symmetry": "Ag", "area_percent_of_strongest": null, "kinetic_energy_and_motion": "Ni 56%, O 23%, Mo 21%"}, {"frequency_cm-1": 254, "symmetry": "Bg", "area_percent_of_strongest": null, "kinetic_energy_and_motion": "O 42%, Ni 34%, Mo 24%"}, {"frequency_cm-1": 264, "symmetry": "Ag", "area_percent_of_strongest": null, "kinetic_energy_and_motion": "O 65%, Ni 27%"}, {"frequency_cm-1": 266, "symmetry": "Bg", "area_percent_of_strongest": null, "kinetic_energy_and_motion": "Ni 67%, O 19%; stretches Ni–O"}, {"frequency_cm-1": 271, "symmetry": "Bg", "area_percent_of_strongest": null, "kinetic_energy_and_motion": "O 67%, Ni 28%; stretches Ni–O"}, {"frequency_cm-1": 274, "symmetry": "Ag", "area_percent_of_strongest": null, "kinetic_energy_and_motion": "Ni 65%, Mo 20%, O 15%; stretches Ni–O"}, {"frequency_cm-1": 316, "symmetry": "Bg", "area_percent_of_strongest": null, "kinetic_energy_and_motion": "O 36%, Mo 34%, Ni 30%; stretches Ni–O"}, {"frequency_cm-1": 330, "symmetry": "Ag", "area_percent_of_strongest": null, "kinetic_energy_and_motion": "O 42%, Mo 33%, Ni 24%"}, {"frequency_cm-1": 353, "symmetry": "Ag", "area_percent_of_strongest": null, "kinetic_energy_and_motion": "O 93%; bends MoO₄ groups"}, {"frequency_cm-1": 372, "symmetry": "Bg", "area_percent_of_strongest": null, "kinetic_energy_and_motion": "O 92%; bends MoO₄ groups"}, {"frequency_cm-1": 372, "symmetry": "Ag", "area_percent_of_strongest": null, "kinetic_energy_and_motion": "O 93%; bends MoO₄ groups"}, {"frequency_cm-1": 389, "symmetry": "Bg", "area_percent_of_strongest": null, "kinetic_energy_and_motion": "O 93%; bends MoO₄ groups"}, {"frequency_cm-1": 392, "symmetry": "Ag", "area_percent_of_strongest": null, "kinetic_energy_and_motion": "O 87%; bends MoO₄ groups"}, {"frequency_cm-1": 410, "symmetry": "Bg", "area_percent_of_strongest": null, "kinetic_energy_and_motion": "O 93%; bends MoO₄ groups"}, {"frequency_cm-1": 416, "symmetry": "Ag", "area_percent_of_strongest": null, "kinetic_energy_and_motion": "O 93%; bends MoO₄ groups"}, {"frequency_cm-1": 450, "symmetry": "Ag", "area_percent_of_strongest": null, "kinetic_energy_and_motion": "O 95%; bends MoO₄ groups"}, {"frequency_cm-1": 494, "symmetry": "Ag", "area_percent_of_strongest": null, "kinetic_energy_and_motion": "O 96%; bends MoO₄ groups"}, {"frequency_cm-1": 616, "symmetry": "Bg", "area_percent_of_strongest": null, "kinetic_energy_and_motion": "O 88%; stretches Mo–O antisymmetrically"}, {"frequency_cm-1": 640, "symmetry": "Ag", "area_percent_of_strongest": null, "kinetic_energy_and_motion": "O 88%; stretches Mo–O antisymmetrically"}, {"frequency_cm-1": 714, "symmetry": "Ag", "area_percent_of_strongest": null, "kinetic_energy_and_motion": "O 93%; stretches Mo–O"}, {"frequency_cm-1": 743, "symmetry": "Ag", "area_percent_of_strongest": null, "kinetic_energy_and_motion": "O 95%; stretches Mo–O"}, {"frequency_cm-1": 906, "symmetry": "Bg", "area_percent_of_strongest": null, "kinetic_energy_and_motion": "O 84%, Mo 16%; stretches Mo–O antisymmetrically"}, {"frequency_cm-1": 926, "symmetry": "Bg", "area_percent_of_strongest": null, "kinetic_energy_and_motion": "O 83%, Mo 17%; stretches Mo–O antisymmetrically"}, {"frequency_cm-1": 972, "symmetry": "Ag", "area_percent_of_strongest": null, "kinetic_energy_and_motion": "O 93%; stretches Mo–O"}, {"frequency_cm-1": 986, "symmetry": "Ag", "area_percent_of_strongest": null, "kinetic_energy_and_motion": "O 92%; stretches Mo–O"}], "optical_modes_by_where_symmetry_allows_them": {"Raman": "19Ag + 17Bg", "infrared": "14Au + 19Bu"}, "mean_electronic_permittivity_in_PBEsol": null}, "structure": {"cell": {"a": 9.611, "b": 8.794, "c": 7.649, "beta": 114.04}, "sites": [["Ni", "4g", 0, 0.1856, 0], ["Ni", "4i", 0.1852, 0, 0.3426], ["Mo", "4h", 0, 0.2188, 0.5], ["Mo", "4i", 0.2194, 0, 0.8619], ["O", "4i", 0.1504, 0, 0.0604], ["O", "4i", 0.1529, 0, 0.5888], ["O", "8j", 0.0012, 0.1514, 0.7368], ["O", "8j", 0.1559, 0.3381, 0.5793], ["O", "8j", 0.1612, 0.3443, 0.0783]], "relaxed_in": "r²SCAN+U (U = 2.4 eV on Ni and 2.7 eV on Mo)", "starting_structure": "a calculated one from the Materials Project"}, "ground_state": {"method": "r²SCAN+U", "program": "dft", "energy_above_hull_meV_per_atom": 0, "magnetic_order": "ferromagnetic", "kind_of_order_is_decided_in_this_method": false}, "notes_on_the_results": {"notes": ["By the unsettled areas, the line of largest area, at 986 cm⁻¹ and of symmetry Ag, has an efficiency of 7616 × 10⁻⁹ per cm and steradian, and 47% of the area of all the lines. Together, they have 16296 × 10⁻⁹ per cm and steradian.", "In the vibration at 986 cm⁻¹, with the largest move of an atom taken as 0.1 Å, the first-order changes of length include 0.00 to +0.11 Å for Mo–O (1.72 to 1.92 Å long, and changing most at 1.72) and −0.10 to 0.00 Å for Ni–O (1.99 to 2.11 Å long, and changing most at 1.99).", "With a least direct gap of only 1.10 eV in PBEsol, the Raman strengths are rough, and in our test a gap of 1.2 eV gave ZnO the wrong strongest line. They grow fast as a gap narrows, so any error in the gap shows in them, and a laser of 2.33 eV that is near the real gap, or above it, gives other strengths, by resonance.", "A separate calculation of its harmonic spectrum, by frozen waves, found no imaginary mode at its own wavevectors.", "The remaining notes are on the crystal's structure and ground state.", "The magnetic order is undecided, since the lowest states are too close to rank with confidence.", "The gap depends on the order: in r²SCAN+U and on the same k-points, another state, with opposed spins and no net moment, has a gap that is 0.14 eV wider."]}, "run_times": {"this_property": ["r²SCAN+U finite-difference Γ-point phonons with their ground state (24 atoms, 36 k-points, spin-polarised): 1.8 min on one H100 GPU.", "PBEsol single point (24 atoms, 36 k-points, spin-polarised): 17 s on 4 vCPUs (AMD EPYC).", "PBEsol single point (24 atoms, 147 k-points, spin-polarised): 20 s on 16 vCPUs (AMD EPYC).", "PBEsol DFPT Raman tensors and χ⁽²⁾ with their ground state (24 atoms, 48 k-points, 6×6×6 k-mesh for the field's response in a reduced basis, spin-polarised): 82 min on 16 vCPUs (AMD EPYC).", "PBEsol single point with band energies, 2 runs (24 atoms, 147 k-points, spin-polarised): 23 s (bands at 16 k-points) and 29 s (bands at 81 k-points) on 16 vCPUs (AMD EPYC).", "Together these used 22 vCPU-hours and 1.8 min of an H100."]}}